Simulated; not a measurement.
{"material": "amorphous In₆₆Ga₃₄ oxide", "nominal_atomic_percent": {"Ga": 13.6, "In": 26.4, "O": 60.0}, "how_its_cells_were_made": "The learned potential PET-MAD-S 1.6 cooled 6 melts of about 100 atoms (starting temperature 3200 to 3500 K) at 70 to 78 K/ps, with its pressure corrected to DFT's, to 45% of their starting temperature, and then to 300 K in a few ps. VASP, in r²SCAN+rVV10 without spin, then relaxed each glass's atoms and volume at 0 K. Springs kept the hot anions from pairing. So fast a quench leaves more disorder than a real glass has, and the composition may really crystallise or unmix.", "cells": 6, "density": {"method": "The volume that VASP's r²SCAN+rVV10 gave after the learned potential's quench.", "known_error": "It was 4% from the measured density (root mean square) in 45 oxide glasses and dense films.", "g_per_cm3": 6.4}, "thermal_conductivity": {"method": "Calculated by the harmonic theory of Allen and Feldman, in r²SCAN+rVV10 without spin, by our plane-wave PAW DFT code. That relaxed each cell's atoms again at its volume, to 0.003 eV/Å, and found its force constants by perturbation theory, at 500 eV and Γ. They were interpolated to 4×4×4 wavevectors, with the long-ranged forces of the Born charges. A mode's diffusivity sums its couplings to the others by the heat flux, and we gave that sum's delta function a Gaussian's standard deviation of 0.99 to 1 meV, which is four spacings of the lower half of the modes. The modes have Bose–Einstein statistics, and the structure is frozen at every temperature. Anharmonicity, the long free paths of sound waves, any electrons' heat and a film's interfaces are left out.", "known_error": "It usually reads low, and it failed its check on films. For about 55 bulk oxide glasses at room temperature, it gave a median 0.8 of the measured value, and 0.65 to 1.1 for eight in ten. About a quarter of those were measured as diffusivities, which we multiplied by our own heat capacities. For 19 oxide and nitride films the median was 0.8 too, but that range was 0.5 to 1.6, and it predicted the changes between one laboratory's films no better than assuming none. In–Zn and In–Ga–Zn oxides read 0.45 to 0.75, and no oxide of Hf or Zr could be checked. Other temperatures are nearly unchecked, and the cold values can be much lower still, as Si₃N₄'s was at 100 K.", "numerical_tests": "In tests on three to fourteen oxide cells each, other k-points, a higher cutoff or HSE06 moved the value at 300 K by under 2%. Twice the atoms moved Al₂O₃'s by 2%, and SiO₂'s by −1 ± 8%. VASP's force constants, with our own sum, agreed within 3% in two cells.", "at_300_k_w_per_m_k": 0.79, "its_standard_error_over_the_cells": 0.01, "by_cell_at_300_k_w_per_m_k": {"1": 0.819, "2": 0.751, "3": 0.779, "4": 0.789, "5": 0.805, "6": 0.8}, "thermal_diffusivity_at_300_k_mm2_per_s": 0.314, "by_temperature_w_per_m_k": {"100 K": 0.45, "150 K": 0.587, "200 K": 0.681, "250 K": 0.746, "300 K": 0.79, "400 K": 0.845, "500 K": 0.874, "600 K": 0.892}}, "minimum_thermal_conductivity": {"method": "Cahill and Pohl's formula, for comparison, with the speeds of sound from Voigt's averages of VASP's r²SCAN+rVV10 elastic constants. For those a learned potential proposed how the ions follow a strain.", "known_error": "For about 75 oxides and nitrides, the value at 300 K was a median 1.0 times the measured one, and 0.7 to 1.6 for eight in ten. Such cells' Young's moduli average about a fifth under the measured ones, so the speeds are probably a tenth low.", "longitudinal_and_transverse_speeds_km_per_s": [5.1, 2.6], "at_300_k_w_per_m_k": 0.93, "at_high_temperature_w_per_m_k": 1.0}, "thermodynamics": {"method": "Our harmonic sums over the same r²SCAN+rVV10 modes of our DFT code, at constant volume.", "known_error": "They weren't checked against measurements. They leave out anharmonicity, expansion, the glass transition and the configurational entropy.", "heat_capacity_j_per_g_k": {"100 K": 0.175, "150 K": 0.255, "200 K": 0.316, "250 K": 0.36, "300 K": 0.393, "400 K": 0.434, "500 K": 0.457, "600 K": 0.47}, "vibrational_entropy_at_300_k_j_per_k_and_mole_of_atoms": 21.5, "zero_point_energy_mev_per_atom": 63.6}, "vibrations": {"method": "Our sums over the same harmonic r²SCAN+rVV10 modes and Allen–Feldman diffusivities of our DFT code, with the cells pooled. A participation ratio is 1 where all atoms share a mode's energy equally.", "known_error": "They weren't checked against measurements. In four cells of various glasses, VASP's wavenumbers agreed within about 5 cm⁻¹ (root mean square). So small a cell describes the lowest band poorly, and overstates a localised mode's participation ratio.", "columns": ["per cent of the modes", "their mean diffusivity in mm²/s", "per cent of the conductivity at 300 K", "their mean participation ratio at Γ", "per cent of the infrared intensity at Γ, by the Born charges of every cell"], "by_wavenumber_per_cm": {"0 to 50": [1.9, 0.865, 6.6, 0.18, 0.4], "50 to 100": [8.8, 0.488, 17.5, 0.28, 1.3], "100 to 150": [11.8, 0.412, 19.3, 0.33, 2.6], "150 to 200": [10.1, 0.376, 14.7, 0.38, 4.2], "200 to 250": [8.7, 0.296, 9.6, 0.38, 6.1], "250 to 300": [7.7, 0.204, 5.6, 0.36, 7.0], "300 to 350": [6.6, 0.19, 4.2, 0.29, 8.9], "350 to 400": [5.8, 0.219, 4.0, 0.25, 12.3], "400 to 450": [6.2, 0.243, 4.4, 0.25, 15.4], "450 to 500": [6.1, 0.257, 4.3, 0.25, 12.8], "500 to 550": [6.0, 0.231, 3.5, 0.24, 9.7], "550 to 600": [5.7, 0.222, 2.8, 0.22, 6.6], "600 to 650": [5.4, 0.179, 2.0, 0.19, 5.4], "650 to 700": [4.6, 0.143, 1.2, 0.13, 4.0], "700 to 750": [3.4, 0.077, 0.4, 0.08, 2.4], "750 to 800": [1.0, 0.044, 0.1, 0.05, 0.7], "800 to 850": [0.2, 0.006, 0.0, 0.02, 0.2]}}, "dielectric_response": {"method": "Perturbation theory in r²SCAN+rVV10 by our DFT code, on a shifted 2×2×2 mesh, with the ions' part from the harmonic modes at Γ. One soft mode can dominate that part in a cell, so these are medians over every cell.", "known_error": "These weren't themselves checked against measurements. In 356 oxide cells both constants were a median 2% above those of a method in VASP, whose static constant erred by about 25% against measured oxides. That one was 1.6 to 1.8 times too high for five of nine films with much La or Zr, and only 0.4 to 0.6 of the four highest measured constants, those of Nb₂O₅, SrTa₂O₆, LaLuO₃ and a bismuth borate.", "electronic_dielectric_constant": 4.22, "static_dielectric_constant": 16.4, "mean_born_charges_e": {"Ga": 2.94, "In": 3.26, "O": -2.1}}, "run_times": ["r²SCAN+rVV10 relaxation, perturbation theory with a field and Allen–Feldman sums in our DFT code, 6 runs (100 atoms): 556 to 694 s each on 16 vCPUs (AMD EPYC, Intel Xeon)."]}